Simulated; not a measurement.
{"formula": "La3Ir4Al7", "space_group": "C2/m", "property": "Mössbauer parameters", "of": {"nucleus": "193Ir"}, "method": {"name": "r²SCAN", "program": "dft", "known_error": "These runs use's own PAW data, which differ from the ground state's."}, "notes": ["Spin–orbit coupling is left out, which can move the gradients at and beside Ir. In our tests it moved some heavy elements' by next to nothing, and Bi's in Bi₂Se₃ by over half."], "structure": {"cell": {"a": 15.789, "b": 4.29, "c": 9.718, "beta": 125.15}, "sites": [["La", "2a", 0, 0, 0], ["La", "4i", 0.3067, 0, 0.2981], ["Ir", "4i", 0.1098, 0, 0.8324], ["Ir", "4i", 0.3385, 0, 0.7143], ["Al", "2c", 0, 0, 0.5], ["Al", "4i", 0.1594, 0, 0.424], ["Al", "4i", 0.3172, 0, 0.9808], ["Al", "4i", 0.494, 0, 0.7078]], "relaxed_in": "r²SCAN", "starting_structure": "a calculated one from the Alexandria database"}, "values": {"sites": {"Ir1": {"isomer_shift_mm_per_s": 1.16, "quadrupole_splitting_mm_per_s": 5.44, "Vzz_1e21_V_per_m2": 33.5, "asymmetry": 0.56, "Vzz_axis": "at 85° to its shortest bond (to Al)"}, "Ir2": {"isomer_shift_mm_per_s": 1.4, "quadrupole_splitting_mm_per_s": -3.09, "Vzz_1e21_V_per_m2": -19.7, "asymmetry": 0.34, "Vzz_axis": "at 30° to its shortest bond (to Al)"}}, "mean_isomer_shift_mm_per_s": 1.28}, "ground_state": {"method": "r²SCAN", "program": "dft", "energy_above_hull_meV_per_atom": 79, "magnetic_order": "none"}, "notes_on_the_results": {"notes": ["The parameters are for atoms at rest. Velocities are for the γ ray of 73 keV. The splitting has the sign of eQVzz, for the ground level's tabulated quadrupole moment Q of +751 mb (Stone, IAEA, INDC(NDS)-0833, 2021). A site's number counts its element's sites in the structure's order.", "By Löwdin's projections in the DFT code, Ir1's d orbitals hold 8.18 electrons, and dxy + dx²−y² − (dxz + dyz)/2 − dz² is −0.06, with z along the axis of Vzz; Ir2's d orbitals hold 8.18 electrons, and dxy + dx²−y² − (dxz + dyz)/2 − dz² is +0.06, with z along the axis of Vzz. These counts move charge from anions to cations, so they compare only between sites with like neighbours, and to about 0.03 electron. A positive imbalance makes Vzz more positive, but uneven p orbitals, which aren't counted, often outweigh it.", "The isomer shift is against Ir metal, from the density at the nucleus by a straight line that is fitted to the measured shifts of 7 sites. So few sites make the known error itself unsure, and five of them are complex ions, which we calculated in salts of our own choice."]}, "run_times": {"this_property": ["r²SCAN single point with electric field gradients (14 atoms, 675 k-points): 2.5 min on 4 vCPUs (Intel Xeon).", "r²SCAN single point with electric field gradients on a coarser k-mesh as a check (14 atoms, 375 k-points): 88 s on 4 vCPUs (Intel Xeon).", "r²SCAN single point (14 atoms, 375 k-points): 18 s on 16 vCPUs (AMD EPYC).", "Together these used 21 vCPU-minutes."]}}